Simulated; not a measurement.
{"formula": "BaYAgTe3", "space_group": "P2_1/m", "property": "relaxed structure and formation energy", "method": {"name": "r²SCAN+rVV10", "program": "dft", "known_error": "On compounds with a large volume per atom in our tests, it missed measured formation enthalpies by 0.06 eV per atom and volumes by 1.7% on average. Its competing phases and elements may have used any of our builds. Put on one zero, their energies agreed within 0.13 meV per atom in nine of ten, but about one magnetic run in fifty ended in another state."}, "notes": ["A learned potential took the relaxation's first steps, and DFT finished it. No distortion of lower symmetry was looked for, except any that an order of spins or orbitals brings, so the crystal may be unstable against one.", "The values with spin–orbit coupling rest on a further run, with no atom moved. All the others leave it out.", "The hull is built from a list of measured and predicted phases of these elements, in the same method. Most of those were relaxed by a learned potential and then loosely by DFT, which in a few left the potential's cell as it was.", "In our tests the cohesive energies of 22 transition metals missed by 0.4 eV per atom on average, and a compound carries its elements' errors in proportion.", "A label such as Te1 counts that element's sites, in the structure's order.", "r²SCAN+rVV10 puts Cu's and Ag's filled d levels too high, so such a compound's gap is typically 0.6 to 1.1 eV too narrow, and can close.", "With spin–orbit coupling a gap in r²SCAN+rVV10 is usually too narrow, so it needn't be nearer the real one than the gap without."], "values": {"formation_energy_eV_per_atom": -1.485, "energy_above_hull_meV_per_atom": 8, "cohesive_energy_eV_per_atom": 4.36, "band_gap_eV": 0.85, "gap_is_direct": false, "least_direct_gap_eV": 0.9, "density_g_per_cm3": 5.97, "volume_Å3_per_atom": 33.21, "magnetic_order": "none", "formation_energy_with_spin_orbit_eV_per_atom": -1.477, "band_gap_with_spin_orbit_eV": 0.7, "least_direct_gap_with_spin_orbit_eV": 0.75, "dimensions_of_bonding": 3, "is_polar": false, "nearest_neighbours_Å": {"Ag–Te": 2.84, "Y–Te": 3.05, "Ba–Te": 3.47}, "neighbours": {"Ag": "4 Te (1 at 2.84, 2 at 2.88 and 1 at 2.92 Å) and 2 Ag at 2.94 Å [AgTe₄ tetrahedron, angles 100 to 119°]", "Ba": "7 Te at 3.47 to 3.68 Å", "Y": "6 Te (1 at 3.05, 4 at 3.09 and 1 at 3.10 Å) [YTe₆ octahedron, angles 86 to 98°]", "Te1": "1 Ag at 2.84 Å, 2 Y at 3.09 Å and 3 Ba (2 at 3.52 and 1 at 3.68 Å)", "Te2": "3 Y (2 at 3.09 and 1 at 3.10 Å) and 2 Ba at 3.47 Å", "Te3": "3 Ag (2 at 2.88 and 1 at 2.92 Å), 1 Y at 3.05 Å and 2 Ba at 3.50 Å"}, "shortest_distances_of_other_pairs_Å": {"Ag–Y": 3.7, "Ag–Ba": 3.79}, "lowest_mixture_of_other_formulas": [{"formula": "BaY2Te4", "space_group": "Pnma", "share_of_atoms": 0.583, "formation_energy_eV_per_atom": -1.85, "structure_is_from": "the Materials Project"}, {"formula": "BaAg2Te2", "space_group": "Pnma", "share_of_atoms": 0.417, "formation_energy_eV_per_atom": -0.917, "structure_is_from": "the Materials Project"}], "energy_above_that_mixture_meV_per_atom": -24}, "measured": ["Measured on BaYAgTe3 (Cmcm): volume 31.42 Å³/atom (diffraction)."], "structure": {"cell": {"a": 9.16, "b": 4.489, "c": 10.048, "beta": 105.24}, "sites": [["Ag", "2e", 0.0786, 0.25, 0.0837], ["Ba", "2e", 0.1991, 0.25, 0.7506], ["Y", "2e", 0.6776, 0.25, 0.6593], ["Te", "2e", 0.1018, 0.25, 0.3715], ["Te", "2e", 0.5543, 0.25, 0.3409], ["Te", "2e", 0.7506, 0.25, 0.9733]], "relaxed_in": "r²SCAN+rVV10", "before_relaxation": {"source": "a calculated one from the Alexandria database", "space_group": "P2_1/m", "cell": {"a": 9.254, "b": 4.525, "c": 10.175, "beta": 105.28}, "sites": [["Ag", "2e", 0.081, 0.25, 0.0871], ["Ba", "2e", 0.1986, 0.25, 0.7513], ["Y", "2e", 0.6777, 0.25, 0.6599], ["Te", "2e", 0.1031, 0.25, 0.3726], ["Te", "2e", 0.5543, 0.25, 0.3428], ["Te", "2e", 0.7519, 0.25, 0.9726]]}}, "notes_on_the_results": {"notes": ["Through its 4 Te, Ag shares edges with 2 Ag, 3 Ba and 2 Y, and corners with 2 Ag (Ag–Te–Ag 102°), 3 Ba and 1 Y. Through its 7 Te, Ba shares faces with 2 Ba, edges with 3 Ag, 2 Ba and 4 Y, and corners with 3 Ag and 6 Y. Through its 6 Te, Y shares edges with 2 Ag, 4 Ba and 4 Y, and corners with 1 Ag and 6 Ba.", "The formation energy is relative to fcc Ag, bcc Ba, hcp Y (ferromagnetic in r²SCAN+rVV10, unlike the real metal; the moments lower that metal by about 40 meV per Y atom) and trigonal Te.", "The crystal lies 8 meV per atom above another structure of this formula, a measured one (COD 1509226) in space group Cmcm. That structure has a formation energy of −1.493 eV per atom and 32.1 Å³ per atom, and is listed with 12 atoms in its primitive cell. On its own mesh of k-points, that structure's gap is 1.0 eV in r²SCAN+rVV10.", "No moments survive from a start with parallel spins.", "The band gap is indirect, from Γ to the zone-boundary point k = (0, 0, 0.5). The least direct gap lies at Γ. Here k is in the reciprocal axes of the conventional cell."]}, "run_times": {"relaxation_and_ground_state": ["The learned potential PET-MAD, first guess at the structure, which DFT may not use (12 atoms): 25 s on 4 vCPUs (AMD EPYC).", "r²SCAN+rVV10 single point, 2 runs (12 atoms): 13 s (36 k-points) and 27 s (30 k-points, spin-polarised) on 4 vCPUs (AMD EPYC).", "r²SCAN+rVV10 single point, 2 runs (12 atoms): 10 s (100 k-points) and 12 s (128 k-points) on 16 vCPUs (AMD EPYC).", "r²SCAN+rVV10 relaxation (12 atoms, 48 k-points, 5 steps): 12 s on 16 vCPUs (AMD EPYC).", "r²SCAN+rVV10 single point with band energies, 3 runs (12 atoms, 60 k-points): from 8 s (bands at 10 k-points) to 20 s (bands at 20 k-points) on 16 vCPUs (AMD EPYC), summing to 47 s.", "r²SCAN+rVV10+SOC single point with band energies, 2 runs (12 atoms, 36 k-points): 21 s (bands at 14 k-points) and 22 s (with a search for the band edges over many further k-points) on 16 vCPUs (AMD EPYC).", "Together these used 37 vCPU-minutes."]}}